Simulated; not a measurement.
{"material": "amorphous SiO₂/largely crystalline HfO₂ with an oxide layer of 50% Ba and 50% La", "family": "dipole layers between amorphous silica and largely crystalline hafnia", "design": {"dopant": "Ba", "codopant": "La", "share": 50}, "added_cations_1e14_per_cm2": {"Ba": 3.63, "La": 3.63}, "method": "Learned potentials made this structure. NEP89 quenched the two films, and PET-MAD relaxed them, and then, with every mass set to 25 u, melted the middle of the stack at 5000 K, held it at 3200 K for 4.5 ps, cooled it to 1400 K in 9 ps and then to 100 K, and relaxed it. r²SCAN at 500 eV (PAW, Γ point, dipole correction) then relaxed it for up to 12 steps, towards 0.12 eV/Å. Atoms tagged 0 stayed where the potentials put them, and those tagged 2 moved as one body. The undoped stacks' and crystalline oxides' values were calculated beforehand in the DFT code, with the same PAW files. A threshold shift is the vacuum step of a blank, which is the same stack with a layer of HfO₂, less this stack's.", "check_against_measurements": "This method missed its check: for six elements, differences between mean shifts were 0.32 V off, where 0.25 was allowed and predicting no change gives 0.44. That supports a large change's direction, and not its size. The other quantities are unchecked. No measured shift was compared for Ba.", "limits": "There is no silicon channel, gate metal or fixed charge, and the layer was put at the interface by hand. The potentials have no explicit long-range electrostatics. PET-MAD's energies favour large dipoles more than r²SCAN's do, so it probably exaggerates differences between layers. The slab's free faces can set its gap. The melt's height is fixed by an assumed volume for each oxide, which the added thickness mostly repeats.", "note": "This is one small glass. Its step scatters from glass to glass by 0.6 to 1.2 V, depending on the layer, so only the mean of many is a prediction. A state's shares are as the DFT code divides it among the atoms, and another division would give other shares.", "zero_of_the_shifts": "The blank only adds HfO₂ to HfO₂, which should shift nothing, yet its vacuum step lies 0.26 ± 0.05 V from that of the stack with no layer, for an unknown cause. So the zero of these shifts is unsure by about that much, and those from the blank were mostly more negative than the measured ones.", "threshold_shift_of_all_cells_V": {"mean": -1.017, "standard_error": 0.071, "cells": 128, "mean_from_the_stack_with_no_layer": -0.752}, "r2SCAN": {"vacuum_step_hafnia_less_silica_eV": 0.203, "slab_gap_eV": 4.0, "highest_filled_state_shares": {"O": 0.95, "Si": 0.0, "Hf": 0.04, "La": 0.0, "Ba": 0.0}, "lowest_empty_state_shares": {"O": 0.19, "Si": 0.02, "Hf": 0.0, "La": 0.74, "Ba": 0.05}, "threshold_shift_V": -1.631, "largest_force_left_eV_per_angstrom": 0.11, "dopants": {"Ba": {"effective_coordination_number": 6.05, "oxygen_bond_angstrom": 2.732, "share_of_its_oxygens_on_Si": 0.7, "share_of_its_oxygens_on_Hf": 0.44}, "La": {"effective_coordination_number": 5.64, "oxygen_bond_angstrom": 2.447, "share_of_its_oxygens_on_Si": 0.67, "share_of_its_oxygens_on_Hf": 0.48}}, "Si_O_Si_bridges": 38, "oxygens_on_one_Si": 20, "O_O_bonds": 0}, "structure_from_the_learned_potentials": {"cell_angstrom": [10.5, 10.5, 30.0], "elements": "O Si Si Si O O O Si O O O Si Si O Si O Si Si Si O Si O O Si O O O Si Si O O O O O Si O O Si O O Si O O O O Si O O Si O O O O Si O Si O O O Si Si O O Si O O O O O O O O O O O O O O O Hf O O O Hf O O O Hf O O Hf O Hf O O O O Hf O O O Hf O O Hf O O Hf Hf Hf O O O Hf O Hf O O O O O Hf Hf Hf Hf O O O Hf Hf O O Hf O O O Hf Hf Hf O Hf O O O La O O La Ba O O O La La O O O O O Ba Ba Ba", "tags": "001111000001101110010001101001100011101001111100110101001111100011011110122121111112121212212111211222211221211221212212121221111222122211212221111111111111111111", "positions_angstrom": [[3.377, 3.662, 6.103], [4.443, 4.417, 7.087], [7.142, 6.479, 9.298], [2.074, 8.9, 14.024], [8.085, 6.56, 12.609], [0.57, 6.007, 12.073], [4.053, 10.207, 8.552], [3.452, 9.07, 7.549], [10.32, 10.194, 5.916], [0.429, 7.787, 7.2], [9.6, 4.135, 7.414], [3.454, 1.405, 16.973], [4.831, 0.219, 9.882], [0.727, 4.237, 5.459], [6.096, 4.57, 11.698], [4.324, 1.736, 10.058], [0.651, 7.536, 11.677], [1.226, 7.245, 8.548], [0.24, 4.218, 8.533], [2.895, 7.833, 15.014], [5.361, 7.169, 7.031], [0.87, 9.965, 8.371], [9.397, 2.346, 5.426], [8.367, 7.744, 11.606], [0.756, 1.312, 10.213], [4.699, 8.564, 6.644], [7.64, 0.953, 12.011], [9.644, 3.925, 5.827], [10.428, 0.563, 9.046], [1.879, 8.243, 12.51], [9.06, 0.008, 9.812], [4.219, 6.012, 6.964], [7.773, 5.666, 8.059], [6.551, 6.678, 6.039], [0.817, 2.8, 10.913], [4.644, 4.06, 11.15], [10.284, 3.706, 9.978], [0.819, 9.331, 6.871], [4.122, 5.572, 15.12], [2.749, 7.837, 8.386], [1.814, 3.294, 6.306], [8.332, 7.284, 10.003], [0.427, 2.897, 12.442], [2.987, 10.226, 13.829], [10.254, 3.731, 15.604], [4.426, 7.142, 14.776], [6.019, 4.172, 6.694], [0.948, 5.666, 8.644], [7.702, 10.468, 10.707], [6.459, 0.259, 9.697], [9.992, 1.498, 7.793], [9.818, 8.421, 11.901], [1.41, 1.772, 5.895], [3.814, 3.248, 10.035], [2.364, 9.515, 6.42], [7.235, 5.285, 6.549], [4.896, 0.662, 17.053], [2.304, 3.379, 10.553], [1.027, 7.741, 10.088], [7.274, 2.29, 12.895], [10.31, 5.142, 16.425], [4.112, 3.984, 8.611], [5.928, 7.349, 8.559], [10.37, 1.303, 6.212], [6.37, 5.694, 10.507], [0.74, 9.179, 14.848], [1.483, 3.366, 7.904], [7.368, 9.06, 11.524], [4.506, 9.798, 11.157], [10.166, 6.393, 15.372], [5.514, 7.76, 15.78], [8.346, 4.826, 5.433], [10.427, 1.52, 18.942], [3.417, 5.392, 22.757], [10.416, 0.14, 22.754], [8.673, 1.464, 20.857], [6.916, 7.919, 22.567], [3.465, 4.499, 19.288], [3.488, 9.774, 18.978], [3.461, 8.196, 20.393], [5.262, 9.406, 20.636], [1.748, 1.476, 20.811], [8.709, 4.015, 20.847], [10.417, 3.918, 24.142], [1.662, 6.752, 20.945], [8.665, 2.624, 24.514], [6.978, 4.21, 19.034], [1.667, 1.254, 23.036], [1.238, 5.473, 17.175], [5.166, 7.876, 24.522], [3.417, 3.916, 24.139], [3.232, 1.892, 18.595], [5.168, 1.253, 23.036], [8.718, 9.268, 20.437], [1.604, 4.0, 20.854], [0.087, 9.449, 18.561], [3.415, 2.665, 22.553], [8.774, 0.229, 18.936], [5.157, 1.84, 20.67], [1.67, 5.064, 24.573], [3.417, 0.138, 22.751], [8.667, 6.51, 23.054], [1.666, 2.624, 24.507], [8.307, 2.627, 14.061], [1.637, 5.468, 19.324], [8.667, 10.32, 24.57], [10.418, 5.394, 22.761], [6.897, 8.109, 20.377], [10.416, 9.173, 24.149], [1.648, 0.248, 19.087], [5.137, 6.884, 20.804], [5.167, 2.622, 24.508], [10.409, 2.669, 22.555], [8.657, 5.452, 19.308], [5.167, 5.063, 24.572], [10.427, 8.171, 20.436], [10.408, 7.92, 22.568], [8.664, 7.877, 24.529], [1.63, 9.302, 20.603], [6.915, 2.667, 22.554], [5.769, 4.892, 13.217], [8.666, 1.257, 23.039], [7.112, 2.804, 20.435], [5.169, 6.505, 23.05], [6.918, 3.916, 24.142], [8.705, 0.482, 16.923], [6.894, 9.527, 18.687], [2.846, 7.158, 18.686], [5.337, 0.249, 19.055], [3.417, 9.172, 24.146], [6.919, 5.392, 22.759], [1.668, 10.319, 24.567], [10.409, 2.878, 20.478], [5.166, 10.319, 24.568], [1.664, 7.877, 24.521], [8.669, 5.065, 24.574], [4.864, 3.728, 14.721], [3.266, 2.904, 20.415], [6.917, 9.171, 24.148], [10.42, 4.286, 19.054], [1.667, 6.506, 23.05], [6.918, 0.139, 22.754], [3.414, 7.917, 22.565], [8.65, 6.758, 20.955], [5.136, 10.066, 13.366], [3.484, 2.502, 15.747], [5.761, 2.059, 13.521], [1.28, 7.872, 16.916], [3.914, 7.181, 10.97], [7.275, 6.94, 18.762], [4.744, 7.721, 13.277], [8.855, 5.141, 17.213], [9.593, 4.841, 13.383], [8.05, 2.737, 16.696], [7.305, 3.478, 11.722], [2.094, 0.479, 16.932], [10.378, 6.852, 18.936], [6.12, 3.772, 16.096], [7.108, 1.567, 18.826], [5.136, 5.714, 17.874], [7.892, 8.184, 16.548], [0.67, 1.352, 14.82]]}, "structure_after_r2SCAN": {"cell_angstrom": [10.5, 10.5, 30.0], "elements": "O Si Si Si O O O Si O O O Si Si O Si O Si Si Si O Si O O Si O O O Si Si O O O O O Si O O Si O O Si O O O O Si O O Si O O O O Si O Si O O O Si Si O O Si O O O O O O O O O O O O O O O Hf O O O Hf O O O Hf O O Hf O Hf O O O O Hf O O O Hf O O Hf O O Hf Hf Hf O O O Hf O Hf O O O O O Hf Hf Hf Hf O O O Hf Hf O O Hf O O O Hf Hf Hf O Hf O O O La O O La Ba O O O La La O O O O O Ba Ba Ba", "tags": "001111000001101110010001101001100011101001111100110101001111100011011110122121111112121212212111211222211221211221212212121221111222122211212221111111111111111111", "positions_angstrom": [[3.377, 3.662, 6.103], [4.443, 4.417, 7.087], [7.169, 6.52, 9.27], [2.148, 9.098, 13.812], [8.125, 6.601, 12.524], [0.712, 6.056, 11.91], [4.053, 10.207, 8.552], [3.452, 9.07, 7.549], [10.32, 10.194, 5.916], [0.429, 7.787, 7.2], [9.6, 4.135, 7.414], [3.602, 1.532, 16.623], [4.864, 0.248, 9.86], [0.727, 4.237, 5.459], [6.124, 4.617, 11.6], [4.388, 1.774, 10.013], [0.7, 7.605, 11.607], [1.226, 7.245, 8.548], [0.24, 4.218, 8.533], [3.101, 8.138, 14.801], [5.361, 7.169, 7.031], [0.87, 9.965, 8.371], [9.397, 2.346, 5.426], [8.408, 7.799, 11.548], [0.774, 1.3, 10.197], [4.699, 8.564, 6.644], [7.656, 0.997, 11.949], [9.644, 3.925, 5.827], [10.428, 0.563, 9.046], [1.949, 8.345, 12.36], [9.068, 0.008, 9.782], [4.219, 6.012, 6.964], [7.773, 5.666, 8.059], [6.551, 6.678, 6.039], [0.842, 2.785, 10.882], [4.636, 4.118, 11.14], [10.284, 3.687, 9.967], [0.819, 9.331, 6.871], [4.202, 5.785, 14.933], [2.749, 7.837, 8.386], [1.814, 3.294, 6.306], [8.365, 7.339, 9.941], [0.465, 2.9, 12.403], [2.969, 10.466, 13.562], [10.412, 3.902, 15.358], [4.572, 7.324, 14.562], [6.019, 4.172, 6.694], [0.948, 5.666, 8.644], [7.702, 10.5, 10.659], [6.488, 0.278, 9.614], [9.992, 1.498, 7.793], [9.855, 8.456, 11.888], [1.41, 1.772, 5.895], [3.837, 3.264, 10.037], [2.364, 9.515, 6.42], [7.235, 5.285, 6.549], [5.06, 0.813, 16.626], [2.319, 3.363, 10.518], [0.957, 7.837, 10.01], [7.295, 2.38, 12.757], [10.541, 5.35, 16.098], [4.112, 3.984, 8.611], [5.928, 7.349, 8.559], [10.37, 1.303, 6.212], [6.383, 5.74, 10.442], [0.809, 9.3, 14.644], [1.483, 3.366, 7.904], [7.407, 9.1, 11.475], [4.592, 9.871, 11.159], [10.382, 6.537, 14.986], [5.716, 7.982, 15.483], [8.346, 4.826, 5.433], [10.673, 1.729, 18.553], [3.677, 5.624, 22.359], [10.676, 0.373, 22.356], [8.917, 1.691, 20.444], [7.176, 8.151, 22.168], [3.726, 4.68, 18.902], [3.728, 9.975, 18.634], [3.712, 8.408, 20.016], [5.54, 9.642, 20.239], [1.988, 1.699, 20.435], [8.956, 4.239, 20.48], [10.677, 4.15, 23.744], [1.92, 6.968, 20.551], [8.925, 2.856, 24.116], [7.276, 4.397, 18.618], [1.926, 1.487, 22.638], [1.474, 5.671, 16.82], [5.426, 8.109, 24.124], [3.677, 4.148, 23.741], [3.431, 2.064, 18.214], [5.428, 1.486, 22.638], [8.953, 9.505, 20.055], [1.851, 4.208, 20.455], [0.3, 9.657, 18.211], [3.675, 2.897, 22.155], [9.016, 0.434, 18.524], [5.407, 2.051, 20.264], [1.93, 5.296, 24.175], [3.676, 0.37, 22.352], [8.927, 6.742, 22.655], [1.926, 2.856, 24.109], [8.341, 2.782, 13.888], [1.904, 5.656, 18.951], [8.927, 10.553, 24.172], [10.677, 5.626, 22.363], [7.163, 8.352, 19.985], [10.676, 9.406, 23.751], [1.877, 0.448, 18.756], [5.401, 7.108, 20.394], [5.427, 2.855, 24.11], [10.669, 2.901, 22.157], [8.918, 5.674, 18.957], [5.427, 5.295, 24.174], [10.657, 8.39, 20.067], [10.668, 8.153, 22.169], [8.924, 8.11, 24.13], [1.866, 9.513, 20.241], [7.175, 2.899, 22.156], [5.9, 5.011, 13.109], [8.926, 1.489, 22.641], [7.362, 3.013, 20.051], [5.429, 6.738, 22.652], [7.178, 4.148, 23.743], [8.967, 0.744, 16.518], [7.148, 9.732, 18.254], [3.118, 7.351, 18.323], [5.586, 0.441, 18.651], [3.677, 9.404, 23.747], [7.179, 5.624, 22.36], [1.928, 10.551, 24.169], [10.651, 3.093, 20.084], [5.426, 10.551, 24.17], [1.924, 8.11, 24.122], [8.928, 5.297, 24.176], [4.895, 3.906, 14.548], [3.514, 3.096, 20.028], [7.177, 9.404, 23.75], [10.654, 4.494, 18.661], [1.927, 6.739, 22.652], [7.178, 0.371, 22.356], [3.674, 8.149, 22.167], [8.922, 6.998, 20.568], [5.168, 10.212, 13.439], [3.516, 2.644, 15.431], [5.791, 2.189, 13.385], [1.497, 8.097, 16.671], [3.979, 7.266, 10.899], [7.561, 7.166, 18.391], [4.88, 7.839, 13.057], [9.068, 5.436, 16.857], [9.701, 4.899, 13.187], [8.177, 3.027, 16.44], [7.302, 3.503, 11.532], [2.286, 0.553, 16.62], [10.64, 7.064, 18.566], [6.153, 3.938, 15.907], [7.332, 1.769, 18.434], [5.397, 5.975, 17.589], [8.195, 8.255, 16.116], [0.645, 1.449, 14.716]]}, "run_times": ["melt and quench of 2 cells with the learned potential PET-MAD, 64 runs (162 atoms): 1,986 to 5,332 s each on 4 vCPUs (AMD EPYC, Intel Xeon).", "r²SCAN relaxation, 128 runs (162 atoms): 138 to 1,000 s each on 16 vCPUs (AMD EPYC, Intel Xeon).", "HSE06 single point, 4 runs (162 atoms): 457 to 751 s each on 16 vCPUs (AMD EPYC)."]}